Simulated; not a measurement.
{"formula": "Ba2CaPd4In3", "space_group": "P-4m2", "property": "electric field gradients and quadrupole couplings", "method": {"name": "r²SCAN", "program": "our DFT code", "known_error": "In our tests on 74 crystals, 83 quadrupole couplings of various elements lay typically 10% from the measured ones, and within 25% four times in five, though small ones can be far off."}, "notes": ["The gradients are for atoms at rest. Vzz is the tensor's principal value of largest size. A coupling is the size of eQVzz/h, for the isotope's tabulated quadrupole moment Q (Stone, IAEA, INDC(NDS)-0833, 2021). A site's number counts its element's sites in the structure's order.", "Spin–orbit coupling is left out, which can move the gradients at and beside In. In our tests it moved some heavy elements' by next to nothing, and Bi's in Bi₂Se₃ by over half."], "caution": "Some of these results are doubtful; see the notes after them.", "values": {"sites": {"Ba": {"Vzz_1e21_V_per_m2": -4.49, "asymmetry": 0.51, "isotope": "137Ba", "quadrupole_coupling_size_MHz": 25.6, "highest_NQR_line_MHz": 13.4}, "Ca": {"Vzz_1e21_V_per_m2": 3.37, "asymmetry": 0.0, "isotope": "43Ca", "quadrupole_coupling_size_MHz": 3.33, "highest_NQR_line_MHz": 0.713}, "Pd1": {"Vzz_1e21_V_per_m2": 7.06, "asymmetry": 0.0, "isotope": "105Pd", "quadrupole_coupling_size_MHz": 113, "highest_NQR_line_MHz": 33.8}, "Pd2": {"Vzz_1e21_V_per_m2": 8.18, "asymmetry": 0.0, "isotope": "105Pd", "quadrupole_coupling_size_MHz": 131, "highest_NQR_line_MHz": 39.2}, "Pd3": {"Vzz_1e21_V_per_m2": 12.3, "asymmetry": 0.14, "isotope": "105Pd", "quadrupole_coupling_size_MHz": 196, "highest_NQR_line_MHz": 58.5}, "In1": {"Vzz_1e21_V_per_m2": 1.83, "asymmetry": 0.0, "Vzz_axis": "along c", "isotope": "115In", "quadrupole_coupling_size_MHz": 34.2, "highest_NQR_line_MHz": 5.7}, "In2": {"Vzz_1e21_V_per_m2": -3.25, "asymmetry": 0.38, "Vzz_axis": "along c (towards a neighbouring Pd)", "isotope": "115In", "quadrupole_coupling_size_MHz": 60.7, "highest_NQR_line_MHz": 9.99}}}, "structure": {"cell": {"a": 4.792, "c": 11.169}, "sites": [["Ba", "2g", 0, 0.5, 0.2707], ["Ca", "1a", 0, 0, 0], ["Pd", "1c", 0.5, 0.5, 0.5], ["Pd", "1d", 0, 0, 0.5], ["Pd", "2g", 0, 0.5, 0.8583], ["In", "1b", 0.5, 0.5, 0], ["In", "2g", 0, 0.5, 0.6116]], "relaxed_in": "r²SCAN", "starting_structure": "a calculated one from the Alexandria database"}, "ground_state": {"method": "r²SCAN", "program": "our DFT code", "energy_above_hull_meV_per_atom": 39, "magnetic_order": "none"}, "notes_on_the_results": {"notes": ["By Löwdin's projections, In1's p orbital along the axis of Vzz holds 0.72 electrons, and the two across it 0.78 each on average; In2's p orbital along the axis of Vzz holds 0.74 electrons, and the two across it 0.67 each on average. These counts move charge from anions to cations, so they compare only between sites with like neighbours, and to about 0.03 electron. In our tests an imbalance of under 0.2 electron followed the gradient poorly.", "The gradient at Pd1, Pd2 and Pd3 is what is left of large parts that cancel. In our repeats of gradients over 0.3 × 10²¹ V/m² that passed our other checks, our DFT code's and VASP's sizes differed by over a quarter at 3 of 36 sites of Pd and 12 of 55 of Pt.", "At Ba, Ca, Pd1, Pd2 and Pd3, a coarser mesh of k-points may change the gradient by up to a quarter, or by 0.04 × 10²¹ V/m² where it is small."]}, "run_times": {"this_property": ["Our DFT code, r²SCAN single point with electric field gradients, 2 runs (10 atoms): 19 s (726 k-points) and 32 s (1,440 k-points) on 16 vCPUs (AMD EPYC).", "Our DFT code, r²SCAN single point (10 atoms, 384 k-points): 53 s on 4 vCPUs (AMD EPYC).", "Together these used 17 vCPU-minutes."]}}